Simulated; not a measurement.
{"formula": "HfTaV4", "space_group": "F-43m", "property": "magnetic moments under pressure", "method": {"name": "r²SCAN, from cells of slightly less and more volume with the shape and atoms relaxed, at 0 K", "program": "dft", "known_error": "In our tests of r²SCAN on three strongly magnetic metals, the net moment's fall with pressure was within 12% of the measured one in two of them, but three times too small in YFe₂, and in 29 crystals whose d ln m/d ln V was 1 or more, another meta-GGA found no magnetic order in half, and typically differed by a factor of two in the rest."}, "notes": ["The values leave out spin–orbit coupling."], "caution": "The crystal's structure or ground state is in some doubt; see the notes after the results.", "values": {"log_moment_slope_with_log_volume": 8.22, "hydrostatic_bulk_modulus_GPa": 152}, "structure": {"cell": {"a": 7.2}, "sites": [["Hf", "4a", 0, 0, 0], ["Ta", "4c", 0.25, 0.25, 0.25], ["V", "16e", 0.625, 0.625, 0.625]], "relaxed_in": "r²SCAN", "starting_structure": "a calculated one from the Materials Project"}, "ground_state": {"method": "r²SCAN", "program": "dft", "energy_above_hull_meV_per_atom": 48, "magnetic_order": "ferromagnetic", "kind_of_order_is_decided_in_this_method": false}, "notes_on_the_results": {"notes": ["With 2% less and more volume (steps of 0.02 in ln V), and the shape and atoms relaxed, in the same magnetic order, the pressure changes by +3.30 and −2.77 GPa, which is a bulk modulus of 152 GPa.", "The integral of the spin density's size, which is 0.33 μB per atom, changes by −14.31% when squeezed and by +18.58% when stretched, so d ln m/d ln V is 8.22. The net moment changes by −0.226 and +0.202 μB per formula unit.", "The remaining notes are on the crystal's structure and ground state.", "The magnetic order is undecided, since the lowest states are too close to rank with confidence. DFT often gives a metal weak moments that the real one lacks, so this one's may not be real."]}, "run_times": {"this_property": ["r²SCAN relaxation in a fixed cell, 3 runs (6 atoms, 1,024 k-points, spin-polarised, 3 steps): 12 to 16 s each on 16 vCPUs (AMD EPYC), summing to 43 s."]}}